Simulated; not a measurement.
{"formula": "HfNbMo6", "space_group": "Amm2", "property": "electric field gradients and quadrupole couplings", "method": {"name": "r²SCAN", "program": "dft", "known_error": "In our tests on 74 crystals, 83 quadrupole couplings of various elements lay typically 10% from the measured ones, and within 25% four times in five, though small ones can be far off."}, "notes": ["The gradients are for atoms at rest. Vzz is the tensor's principal value of largest size. A coupling is the size of eQVzz/h, for the isotope's tabulated quadrupole moment Q (Stone, IAEA, INDC(NDS)-0833, 2021). A site's number counts its element's sites in the structure's order.", "Spin–orbit coupling is left out, which can move the gradients at and beside Hf. In our tests it moved some heavy elements' by next to nothing, and Bi's in Bi₂Se₃ by over half."], "caution": "Some of these results are doubtful; see the notes after them.", "structure": {"cell": {"a": 4.513, "b": 6.413, "c": 9.066}, "sites": [["Hf", "2a", 0, 0, 0], ["Nb", "2b", 0.5, 0, 0.2491], ["Mo", "2a", 0, 0, 0.4999], ["Mo", "2b", 0.5, 0, 0.7505], ["Mo", "4d", 0, 0.247, 0.7501], ["Mo", "4e", 0.5, 0.2428, 0.4996]], "relaxed_in": "r²SCAN", "starting_structure": "a calculated one from the Alexandria database"}, "values": {"sites": {"Hf": {"Vzz_1e21_V_per_m2": -4.04, "asymmetry": 0.25, "isotope": "177Hf", "quadrupole_coupling_size_MHz": 329, "highest_NQR_line_MHz": 70.1}, "Nb": {"Vzz_1e21_V_per_m2": -0.71, "asymmetry": 0.76, "Vzz_axis": "along c", "isotope": "93Nb", "quadrupole_coupling_size_MHz": 5.5, "highest_NQR_line_MHz": 0.872}, "Mo1": {"Vzz_1e21_V_per_m2": 1.56, "asymmetry": 0.96, "isotope": "95Mo", "quadrupole_coupling_size_MHz": 0.828, "highest_NQR_line_MHz": 0.22}, "Mo2": {"Vzz_1e21_V_per_m2": -0.67, "asymmetry": 0.49, "isotope": "95Mo", "quadrupole_coupling_size_MHz": 0.358, "highest_NQR_line_MHz": 0.103}, "Mo3": {"Vzz_1e21_V_per_m2": 2.42, "asymmetry": 0.24, "isotope": "95Mo", "quadrupole_coupling_size_MHz": 1.29, "highest_NQR_line_MHz": 0.382}, "Mo4": {"Vzz_1e21_V_per_m2": -1.7, "asymmetry": 0.12, "isotope": "95Mo", "quadrupole_coupling_size_MHz": 0.905, "highest_NQR_line_MHz": 0.271}}}, "ground_state": {"method": "r²SCAN", "program": "dft", "energy_above_hull_meV_per_atom": 54, "magnetic_order": "none"}, "notes_on_the_results": {"notes": ["At Nb, a coarser mesh of k-points changes the gradient by 13%.", "By Löwdin's projections, Nb's d orbitals hold 4.27 electrons, and dxy + dx²−y² − (dxz + dyz)/2 − dz² is +0.01, with z along the axis of Vzz. These counts move charge from anions to cations, so they compare only between sites with like neighbours, and to about 0.03 electron. A positive imbalance makes Vzz more positive, but uneven p orbitals, which aren't counted, often outweigh it.", "At Hf, Mo1, Mo2, Mo3 and Mo4, a coarser mesh of k-points may change the gradient by up to a quarter, or by 0.04 × 10²¹ V/m² where it is small.", "Where the asymmetry is near 1, Vzz's sign and axis say little."]}, "run_times": {"this_property": ["r²SCAN single point with electric field gradients, 2 runs (8 atoms): 20 s (1,400 k-points) and 36 s (3,042 k-points) on 16 vCPUs (AMD EPYC).", "r²SCAN single point (8 atoms, 672 k-points): 46 s on 4 vCPUs (AMD EPYC).", "Together these used 18 vCPU-minutes."]}}